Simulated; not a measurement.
{"formula": "La2CuGa", "space_group": "Pmmn", "property": "orbital make-up of the electronic states", "method": {"name": "r²SCAN, with Löwdin's projections of the states", "program": "our DFT code", "known_error": "In our tests on 61 crystals, our DFT code and VASP agreed within 0.05 eV on a centre and 1 point on a share nine times in ten, but another choice of orbitals often changes a share by 10 to 60% of itself, and typically moves a centre by 0.1 eV, or by 0.3 for an early metal's d and 0.7 for a metal's p."}, "notes": ["Our DFT code projects the states on free atoms' orbitals, made orthogonal by Löwdin's method, and our own script averages over energy, so counts and shares are approximate.", "A shell's centre is the mean energy of the middle 80% of its filled states, over all its element's atoms, and its marks are the means around their 10% and 90% points. Its count includes its share of the bonds, so a formally empty shell has one too.", "Energies are from the Fermi level, and states are counted down to −12 eV, or −17 for La 5d, Ga 4s and Ga 4p. A shell may have gaps between its marks, so its centre is a mean and needn't be a level. Weight in a distant band can pull a mark far out, and the centre too.", "Densities of states are of both spins, and are converged to about 5%, except beside narrow peaks and in dips. Those at the Fermi level are averaged over about 0.1 eV, so beside a steep edge they take in its tail.", "The rest of the states lies in shells that aren't named, such as most elements' outer s, or in no orbital, as between the atoms. Most metals' empty p shells aren't projected on, so their neighbours' counts and shares take in part of that weight.", "The d shell of La is wide enough to take in part of the neighbours' states, so its weight in the filled states and at the Fermi level can be too high.", "The f shell of La is empty in the free atom, so its count is mixed in from other states, and its weight in the filled states and at the Fermi level depends much on the projection."], "caution": "The crystal's structure or ground state is in some doubt; see the notes after the results.", "values": {"filled_shells": {"La 5d": {"electrons_per_atom": 2.3, "centre_eV": -1.89, "lower_mark_eV": -5.0, "upper_mark_eV": -0.4}, "La 4f": {"electrons_per_atom": 0.2, "centre_eV": -1.26, "lower_mark_eV": -3.5, "upper_mark_eV": -0.2}, "Cu 3d": {"electrons_per_atom": 9.7, "centre_eV": -3.11, "lower_mark_eV": -3.3, "upper_mark_eV": -2.8}, "Ga 4s": {"electrons_per_atom": 1.2, "centre_eV": -6.1, "lower_mark_eV": -6.6, "upper_mark_eV": -3.7}, "Ga 4p": {"electrons_per_atom": 2.2, "centre_eV": -1.57, "lower_mark_eV": -3.6, "upper_mark_eV": -0.4}}, "states_at_the_fermi_level_per_eV_per_atom": 0.59, "mean_states_per_eV_per_atom_in_ranges_from_the_fermi_level": {"−1.5 to 0 eV": 0.8, "−0.3 to 0 eV": 0.56, "0 to 0.3 eV": 0.62, "0 to 1.5 eV": 0.94}, "shares_at_the_fermi_level_percent": {"La 5d": 64, "Ga 4p": 12, "La 4f": 8, "Cu 3d": 4, "Ga 4s": 2, "the rest": 11}, "states_at_the_fermi_level_per_eV_per_atom_of_its_element": {"La 5d": 0.75, "La 4f": 0.09, "Cu 3d": 0.094, "Ga 4s": 0.044, "Ga 4p": 0.27}}, "structure": {"origin_choice": 2, "cell": {"a": 4.725, "b": 7.572, "c": 5.557}, "sites": [["La", "4e", 0.25, 0.5179, 0.2092], ["Cu", "2a", 0.25, 0.25, 0.6093], ["Ga", "2b", 0.25, 0.75, 0.6819]], "relaxed_in": "r²SCAN", "starting_structure": "a calculated one from the Alexandria database"}, "ground_state": {"method": "r²SCAN", "program": "our DFT code", "energy_above_hull_meV_per_atom": 42, "magnetic_order": "none"}, "notes_on_the_results": {"notes": ["Within 1.5 eV of the Fermi level the density of states, per eV and atom and averaged over about 0.1 eV, is highest (1.69) at the upper end of that range. Within 1.5 eV of the Fermi level it is lowest (0.52) at +0.70 eV.", "The remaining notes are on the crystal's structure and ground state.", "Learned potentials relaxed some other structures of this formula and put them higher, and DFT didn't calculate them, so one may still be lower."]}, "run_times": {"this_property": ["Our DFT code, r²SCAN single point with density of states (8 atoms, 280 k-points, 1,512-point k-mesh for the density of states): 26 s on 16 vCPUs (AMD EPYC)."]}}